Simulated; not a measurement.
{"formula": "Ca2MgPN", "space_group": "P4/mmm", "property": "orbital make-up of the electronic states", "method": {"name": "r²SCAN, with Löwdin's projections of the states", "program": "our DFT code", "known_error": "In our tests on 61 crystals, our DFT code and VASP agreed within 0.05 eV on a centre and 1 point on a share nine times in ten, but another choice of orbitals often changes a share by 10 to 60% of itself, and typically moves a centre by 0.1 eV, or by 0.3 for an early metal's d and 0.7 for a metal's p."}, "notes": ["Our DFT code projects the states on free atoms' orbitals, made orthogonal by Löwdin's method, and our own script averages over energy, so counts and shares are approximate.", "A shell's centre is the mean energy of the middle 80% of its filled states, over all its element's atoms, and its marks are the means around their 10% and 90% points. Its count includes its share of the bonds, so a formally empty shell has one too.", "What a shell has below the lowest energy that is counted, as in the 2s bands of N, O and F, is left out, so its count can be short.", "Energies are from the valence-band top, and states are counted down to −12 eV. A shell may have gaps between its marks, so its centre is a mean and needn't be a level. Weight in a distant band can pull a mark far out, and the centre too.", "The shares of the highest filled and the lowest empty state are means over any states that are degenerate with them. Those within 0.3 eV can differ, since a flatter band nearby can outweigh that state.", "The empty d shell of Ca is projected on for the shares, and not for the counts.", "The d shell of Ca is wide enough to take in part of the neighbours' states, so its weight in the filled states can be too high."], "caution": "Some of these results are doubtful; see the notes after them.", "values": {"filled_shells": {"P 3p": {"electrons_per_atom": 4.9, "centre_eV": -1.85, "lower_mark_eV": -3.3, "upper_mark_eV": -0.9}, "N 2p": {"electrons_per_atom": 5.0, "centre_eV": -2.41, "lower_mark_eV": -4.0, "upper_mark_eV": -1.3}}, "shares_within_0.3_eV_of_the_valence_band_top_percent": {"P 3p": 84, "Ca 3d": 8, "N 2p": 5, "the rest": 2}, "shares_within_0.3_eV_of_the_conduction_band_bottom_percent": {"Ca 3d": 47, "P 3p": 8, "N 2p": 3, "the rest": 41}, "shares_of_the_highest_filled_state_percent": {"P 3p": 93, "N 2p": 6, "the rest": 2}, "shares_of_the_lowest_empty_state_percent": {"Ca 3d": 53, "the rest": 47}}, "structure": {"cell": {"a": 4.75, "c": 4.126}, "sites": [["Ca", "2e", 0, 0.5, 0.5], ["Mg", "1a", 0, 0, 0], ["P", "1c", 0.5, 0.5, 0], ["N", "1b", 0, 0, 0.5]], "relaxed_in": "r²SCAN", "starting_structure": "a calculated one from the Alexandria database"}, "ground_state": {"method": "r²SCAN", "program": "our DFT code", "energy_above_hull_meV_per_atom": 62, "magnetic_order": "none"}, "notes_on_the_results": {"notes": ["At the conduction-band bottom the band is so light that few k-points lie near it, so the shares within 0.3 eV of it may be off by 10 points.", "The rest of the states lies in shells that aren't named, such as most elements' outer s, or in no orbital, as between the atoms. At the conduction-band bottom it is so large that the named shells are a poor description. Most metals' empty p shells aren't projected on, so their neighbours' counts and shares take in part of that weight.", "The remaining notes are on the crystal's structure and ground state.", "In r²SCAN, a gap as narrow as this crystal's is often half the real one, or less."]}, "run_times": {"this_property": ["Our DFT code, r²SCAN single point with density of states, 2 runs (5 atoms, 576 k-points, 2,016-point k-mesh for the density of states): 17 s each on 4 vCPUs (AMD EPYC).", "Of these, the runs added for the analysis of the shells (methods run: r²SCAN) used 68 vCPU-seconds.", "Of these, the runs added for the analysis of the band edges (methods run: r²SCAN) used 68 vCPU-seconds.", "A calculation may also rest on runs that weren't added for it."]}}